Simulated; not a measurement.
{"formula": "CsPb2Br5", "space_group": "I4/mcm", "property": "the gap and the moments in a hybrid functional", "method": {"name": "a hybrid functional, starting from the crystal as relaxed in r²SCAN+rVV10", "program": "dft", "settings": {"hybrid": "r2SCANh"}, "run_in": "r²SCANh", "as_run": ["The DFT code calculated the crystal as relaxed in r²SCAN+rVV10, with no atom moved, in r²SCANh, which has 10% exact exchange at every range, with the rest of exchange and correlation from r²SCAN."], "in_general": "Bands and any moments are made self-consistent in the hybrid from the ground state's magnetic order, with atoms held and without spin–orbit coupling. The less a crystal screens, the more exact exchange it needs. In our tests against 125 nonmagnetic solids' measured gaps, HSE06 was mostly nearer where PBE0 gave under 5 eV, which averaged 0.5 too wide. PBE0 was nearer above. Beyond 6.5 eV both fell short. The DFT code gives the levels and the moments, and our own scripts find the band edges among them.", "caveats": ["Spin–orbit coupling, which is left out, may narrow this gap. In our tests on 186 insulators with lead, pooled over methods from PBE and r²SCAN to hybrids and G₀W₀, it took 0.3 eV off the gap in the median, and up to 1.4."]}, "notes": ["The DFT code calculated the crystal as relaxed in r²SCAN+rVV10, with no atom moved, in r²SCANh, which has 10% exact exchange at every range, with the rest of exchange and correlation from r²SCAN."], "structure": {"cell": {"a": 8.452, "c": 14.983}, "sites": [["Cs", "4a", 0, 0, 0.25], ["Pb", "8h", 0.1653, 0.6653, 0], ["Br", "4c", 0, 0, 0], ["Br", "16l", 0.1527, 0.6527, 0.3691]], "relaxed_in": "r²SCAN+rVV10", "starting_structure": "a calculated one from the Materials Project"}, "values": {"band_gap_by_r²SCANh_in_eV": 3.98}, "notes_on_the_results": {"notes": ["Band gap (r²SCANh): 3.98 eV, indirect, from a point near k = (0.53, 0, 0.02) to the zone-boundary point k = (0, 0, 1). The least direct gap is 4.22 eV, at a point near k = (0.07, 0.07, 1). Spin–orbit coupling, which is left out, may narrow this gap. In our tests on 186 insulators with lead, pooled over methods from PBE and r²SCAN to hybrids and G₀W₀, it took 0.3 eV off the gap in the median, and up to 1.4. r²SCAN+rVV10's own gap is 3.40 eV, and its least direct gap is 3.63 eV. Here k is in the reciprocal axes of the conventional cell."]}, "run_times": {"this_calculation": ["r²SCANh single point with band energies (16 atoms, 16 k-points, bands at 5 k-points): 36 s on 16 vCPUs (AMD EPYC)."]}}